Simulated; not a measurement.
{"formula": "LaRhCu4", "space_group": "Cmmm", "property": "relaxed structure and formation energy", "method": {"name": "r²SCAN", "program": "dft", "known_error": "On alloys and other crystals with few anions or none in our tests, it missed measured formation enthalpies by 0.05 eV per atom and volumes by 1.5% on average. Its competing phases and elements may have used one too. Put on one zero, their energies agreed within 0.13 meV per atom in nine of ten, but about one magnetic run in fifty ended in another state."}, "notes": ["A learned potential took the relaxation's first steps, and DFT finished it. No distortion of lower symmetry was looked for, except any that an order of spins or orbitals brings, so the crystal may be unstable against one.", "The hull is built from a list of measured and predicted phases of these elements, in the same method. Most of those were relaxed by a learned potential and then loosely by DFT, which in a few left the potential's cell as it was.", "In our tests the cohesive energies of 22 transition metals missed by 0.4 eV per atom on average, and a compound carries its elements' errors in proportion.", "The states at the Fermi level are averaged over about 0.1 eV.", "A label such as Cu1 counts that element's sites, in the structure's order.", "The formation energy is relative to double hcp La, fcc Rh and fcc Cu.", "Our list of phases has no other structure of this formula, so none was compared."], "values": {"formation_energy_eV_per_atom": -0.31, "energy_above_hull_meV_per_atom": 0, "cohesive_energy_eV_per_atom": 4.47, "band_gap_eV": 0.0, "states_at_fermi_level_per_eV_per_atom": 0.31, "unenhanced_sommerfeld_coefficient_mJ_per_K2_per_mol_of_atoms": 0.73, "density_g_per_cm3": 8.79, "volume_Å3_per_atom": 15.61, "magnetic_order": "none", "dimensions_of_bonding": 3, "is_polar": false, "nearest_neighbours_Å": {"Cu–Cu": 2.46, "Rh–Cu": 2.61, "La–Cu": 2.98}, "neighbours": {"La": "14 Cu (4 at 2.98, 2 at 3.04 and 8 at 3.33 Å), 4 Rh at 3.19 Å and 2 La at 4.02 Å", "Rh": "8 Cu (4 at 2.61 and 4 at 2.66 Å) and 4 La at 3.19 Å [distorted icosahedron]", "Cu1": "6 Cu (4 at 2.46 and 2 at 2.47 Å), 2 Rh at 2.66 Å and 4 La at 3.33 Å [icosahedron]", "Cu2": "6 Cu (4 at 2.46 and 2 at 2.83 Å), 2 Rh at 2.61 Å and 3 La (2 at 2.98 and 1 at 3.04 Å)"}, "lowest_mixture_of_other_formulas": [{"formula": "LaCu13", "space_group": "Fm-3c", "share_of_atoms": 0.467, "formation_energy_eV_per_atom": -0.077, "structure_is_from": "the Materials Project"}, {"formula": "La2Rh3Cu7", "space_group": "P2/m", "share_of_atoms": 0.4, "formation_energy_eV_per_atom": -0.336, "structure_is_by_analogy": true}, {"formula": "LaRh", "space_group": "P6_3/mmc", "share_of_atoms": 0.133, "formation_energy_eV_per_atom": -0.812, "structure_is_from": "Alexandria"}], "energy_above_that_mixture_meV_per_atom": -32}, "structure": {"cell": {"a": 4.942, "b": 9.417, "c": 4.025}, "sites": [["La", "2a", 0, 0, 0], ["Rh", "2c", 0.5, 0, 0.5], ["Cu", "4f", 0.25, 0.25, 0.5], ["Cu", "4i", 0, 0.3233, 0]], "relaxed_in": "r²SCAN", "before_relaxation": {"source": "a guess, made by putting other elements into another crystal's structure, and relaxing or resizing it with learned potentials", "space_group": "Cmmm", "cell": {"a": 4.92, "b": 9.42, "c": 4.018}, "sites": [["La", "2a", 0, 0, 0], ["Rh", "2c", 0.5, 0, 0.5], ["Cu", "4f", 0.25, 0.25, 0.5], ["Cu", "4i", 0, 0.3212, 0]]}}, "notes_on_the_results": {"notes": ["The relaxed crystal is itself among the listed phases, one built by analogy with a form of LaNi₄Rh.", "No lower state came from starting with parallel or opposed spins."]}, "run_times": {"relaxation_and_ground_state": ["The learned potential PET-MAD, first guess at the structure, which DFT may not use (6 atoms): 11 s on 4 vCPUs (AMD EPYC).", "r²SCAN single point, 10 runs: from 9 s (6 atoms, 384 k-points, light settings) to 27 s (12 atoms, 180 k-points, spin-polarised, light settings) on 4 vCPUs (AMD EPYC), summing to 2.6 min.", "r²SCAN single point, 2 runs (12 atoms, 192 k-points, spin-polarised, light settings): 13 to 15 s each on 16 vCPUs (AMD EPYC).", "r²SCAN relaxation (6 atoms, 420 k-points, 5 steps): 17 s on 4 vCPUs (AMD EPYC).", "r²SCAN relaxation (6 atoms, 960 k-points, 4 steps): 13 s on 16 vCPUs (AMD EPYC).", "r²SCAN single point with band energies (6 atoms, 504 k-points, bands at 370 k-points): 10 s on 16 vCPUs (AMD EPYC).", "Together these used 26 vCPU-minutes."]}}